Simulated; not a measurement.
{"material": "rutile TiO₂ with 2 Al for Ti and 1 O vacancy in 8 formula units, in the lowest arrangement found, stress-free", "wanted": "its permittivity, soft modes and gap, as a capacitor's dielectric", "series": ["rutile TiO₂ with n times 2 Al for Ti and 1 O vacancy, in the lowest arrangement found, stress-free: the share changes", "rutile TiO₂ with 2 M for Ti and 1 O vacancy in 8 formula units, in the lowest arrangement found, stress-free: M changes", "rutile TiO₂ with 2 Al for Ti in 8 formula units, made neutral, in the lowest arrangement found, stress-free: what makes it neutral changes"], "method": "Plane-wave PAW DFT in VASP 6.6.1 (a patched build, r10 and r13), at 0 K and without spin, in a neutral periodic cell, Ti₆Al₂O₁₅. It has a cutoff of 600 eV, mostly the GW potentials, a correction for Pulay stress, and 16 k-points, moved a quarter of a step off Γ. The learned potential PET-MAD relaxed all 16 distinct arrangements of the added and missing atoms. It then searched for distortions from 190 shaken starts, and PBEsol relaxed its lowest 6 minima and went on from the lowest. The arrangements had two searches, of which the second and longer favoured symmetric ones, and replaced the first only if PBEsol put it 3 meV per formula unit lower. As the cell repeats, its added Al atoms form endless sheets of sites under 4.7 Å apart. Each functional relaxed the atoms and the lattice itself, and went on downhill wherever a vibration at Γ was unstable, alone or with a strain, whose stiffness was taken from the learned potential. So only distortions with this cell's period were tried. Force constants are by central differences: along all 66 directions in PBEsol, and along the soft and polar ones (9 in r²SCAN+rVV10 and 9 in the LDA) in the others, with PBEsol's between the rest. Optical permittivities and Born charges are by perturbation theory, which VASP doesn't have for meta-GGAs. So each permittivity that is labelled r²SCAN+rVV10 has that functional's structure and forces, but PBEsol's optical part and Born charges on that structure. For fields of 1 MV/cm, the atoms are relaxed at fixed strain under the field's forces on their zero-field Born charges, with the symmetry that the field leaves. Gaps are on a finer mesh through Γ. A hybrid's is for the r²SCAN+rVV10 structure, as PBEsol's gap there plus the hybrid's change from it on a coarse mesh. The dielectric-dependent hybrid is PBE0 with its share of exact exchange set to 1 over PBEsol's mean optical permittivity there.", "definitions": "Permittivities are relative and at fixed strain, for one domain with classical ions at 0 K, and have no part from moving walls, hopping defects or carriers. a, b and c are the conventional axes of the ideal rutile structure, as this cell deforms them. Where it shears them, values along a, b and c are along the three perpendicular directions that lie nearest to them. A mean is a third of the trace. A numerical range is for every force constant being 0.1 eV/Å² stiffer or softer, and a permittivity is given as over a value where a direction that carries a dipole is too flat to resolve. The permittivity between two fields is the change in electric displacement over the change in field, each applied to the relaxed cell. An axis's soft mode is the lowest transverse vibration that gives at least a tenth of the ions' permittivity along it, or else the one that gives most. Where several give about a tenth, a slight change in the forces can change which that is. A negative frequency is an imaginary one. A polar distortion is one that allows a polarisation which the ions on their ideal sites wouldn't, and may be only a dopant's off-centring. Shifts are from the nearest ideal sites, less the anions' mean shift. Their polarisation has no part from the electrons, and includes that of the atoms that move around a dopant or vacancy, which isn't ferroelectricity. Space groups hold within 0.012 Å, and coordinations are Hoppe's effective ones. A cell's framework is the bonds of the cations on Ti's sites, up to 1.3 times each one's mean length. The cell counts as its phase while it keeps most of the ideal framework's bonds, gains few others, and keeps roughly its shape, so it may be tilted, distorted, or rebuilt around a dopant.", "known_errors": ["Against measurements, where the first method is judged by marks that were set beforehand. In these checks alone, a cell with any polar distortion counts as having a 1/ε of 0, since none of the measured crystals is ferroelectric.", "1/ε of rutile, anatase, SnO₂ and GeO₂ at room temperature, in r²SCAN+rVV10, PBEsol and the LDA: 7 values are off by a mean 27%, 31% and 21%, or with signs −23%, −31% and −19% (mark 20%). That misses.", "1/ε of rutile, titanates and BaZrO₃ under 50 K, in r²SCAN+rVV10, PBEsol and the LDA: 6 values are off by a mean 32%, 49% and 31%, or with signs −27%, −49% and −2.7% (mark 20%). That misses.", "1/ε between undoped oxides or their axes, in r²SCAN+rVV10, PBEsol and the LDA: 20 changes are off by 23%, 24% and 26% of their mean size (mark 50%); the sign is right in 20, 20 and 20 of 20 (mark 80%). That passes. Scored again afterwards, with each polar cell's own permittivity: 20 changes are off by 24%, 26% and 26% of their mean size; the sign is right in 20, 19 and 20 of 20.", "1/ε with doping or alloying, in rutile, perovskites and MgO, where Al in rutile has only a sign, in r²SCAN+rVV10, PBEsol and the LDA: 7 changes are off by 132%, 122% and 136% of their mean size (mark 50%); the sign is right in 8, 5 and 7 of 10 (mark 80%). That misses. Scored again afterwards, with each polar cell's own permittivity: 7 changes are off by 62%, 72% and 63% of their mean size; the sign is right in 8, 6 and 7 of 10.", "SrTiO₃'s permittivity between ±1 MV/cm at room temperature, from a fit that is probably extrapolated, and which of two directions in rutile a field lowers more, in r²SCAN+rVV10, PBEsol and the LDA: 1 value is off by 39%, 54% and 17%, or with signs 39%, 54% and 17% (mark 30%); the sign is right in 1, 1 and 1 of 1 (mark 100%). That misses.", "Undoped oxides' soft modes at room temperature, in r²SCAN+rVV10, PBEsol and the LDA: 11 values are off by a mean 17%, 27% and 15%, or with signs −14%, −27% and −9% (mark 15%). That misses.", "Undoped oxides' lattice constants at room temperature, in r²SCAN+rVV10, PBEsol and the LDA: 12 values are off by a mean 0.2%, 0.3% and 1.2%, or with signs −0.2%, −0.3% and −1.2% (mark 0.5%). That passes.", "Undoped oxides' optical permittivity, which for the first method is PBEsol's on its structure, in r²SCAN+rVV10, PBEsol and the LDA: 7 values are off by a mean 15%, 16% and 15%, or with signs 15%, 16% and 15% (mark 10%). That misses.", "Undoped oxides' gaps, mostly optical ones, in HSE06, the dielectric-dependent hybrid, r²SCAN+rVV10, PBEsol and the LDA: 18 values are off by a mean 8%, 6%, 29%, 42% and 40%, or with signs −2.6%, 3.0%, −29%, −42% and −40% (mark 10%); 11 changes are off by 38%, 20%, 38%, 48% and 43% of their mean size (mark 50%); the sign is right in 10, 11, 10, 9 and 10 of 11 (mark 80%). That passes.", "Undoped rutile TiO₂ is much too soft here. Its permittivity in r²SCAN+rVV10 is about 270 along a and 440 along c, against a measured 90 and 167 at room temperature, and 115 and 251 at 4 K (Samara and Peercy). So it probably turns polar too readily with strain or dopants. In PBEsol even the stress-free crystal distorts, by its vibration at (½, ½, ¼), which the real one doesn't.", "A ferroelectric cell's permittivity is that of one frozen domain. So a dopant or strain that makes it more polar can lower it here, and yet raise it at room temperature, by bringing the Curie point nearer. No such permittivity has a check against measurements.", "A finer k-mesh moved a soft mode's force constant by up to 0.1 eV/Å² in rutile, anatase and SrTiO₃, which is about 3% of a permittivity of 100, and 30% of one of 1,000. Equivalent axes can differ by as much. Four cases were repeated whole on finer meshes, which moved their gaps by under 1%.", "In the first 63 repeats in Quantum ESPRESSO, with other potentials, PBEsol's 1/ε differed by a median 3%. Soft crystals differed more: KTaO₃'s permittivity was about 330 here and 2,500 there, and BaO's 109 and 75.", "A doped cell is one arrangement, and not an average over them. So the arrangement, and the cell's shape, can decide the sign of a change, and of a trend with the share.", "The learned potential slightly favours polar forms. Of the first 135 cells that were searched again from another seed, two ended lower, by 1 and 4 meV per formula unit. "], "static_permittivity_along_a_b_c": {"r²SCAN+rVV10": [29.4, 29.4, 67.2], "PBEsol": [29.1, 29.1, 77.6], "LDA": [31.3, 31.3, 67.1]}, "mean_static_permittivity": {"r²SCAN+rVV10": 42.0, "PBEsol": 45.3, "LDA": 43.3}, "principal_static_permittivities": {"r²SCAN+rVV10": [28.0, 30.2, 67.7], "PBEsol": [28.2, 29.4, 78.3], "LDA": [27.8, 34.5, 67.5]}, "optical_permittivity_along_a_b_c": {"PBEsol on the r²SCAN+rVV10 structure": [5.57, 5.57, 6.51], "PBEsol": [5.51, 5.51, 6.46], "LDA": [5.63, 5.63, 6.55]}, "along c (the most polarisable axis in PBEsol)": {"static_permittivity's_numerical_range": {"r²SCAN+rVV10": [65.6, 68.8], "PBEsol": [75.5, 80.0], "LDA": [65.6, 68.7]}, "permittivity_between_fields_of_±1_MV_per_cm": {"r²SCAN+rVV10": 66.1, "PBEsol": 75.8, "LDA": 66.2}, "polarisation_gained_in_each_field_uC_per_cm2": {"r²SCAN+rVV10": [5.53, 6.01], "PBEsol": [6.19, 7.06], "LDA": [5.57, 5.98]}, "energy_stored_in_each_field_J_per_cm3": {"r²SCAN+rVV10": [2.67, 2.99], "PBEsol": [2.96, 3.53], "LDA": [2.71, 2.99]}}, "soft_mode_along_a_b_c_per_cm": {"r²SCAN+rVV10": [275, 275, 131], "PBEsol": [264, 264, 129], "LDA": [271, 271, 125]}, "its_share_of_the_ions'_permittivity": {"r²SCAN+rVV10": [0.15, 0.15, 0.22], "PBEsol": [0.17, 0.17, 0.42], "LDA": [0.11, 0.11, 0.13]}, "the_cell's_lowest_and_highest_optical_vibration_per_cm": {"PBEsol": [93, 851]}, "gap_eV": {"r²SCAN+rVV10": 2.57, "PBEsol": 2.17, "LDA": 2.14, "HSE06": 3.8, "dielectric-dependent hybrid": 3.78}, "dielectric-dependent_hybrid's_share_of_exact_exchange": 0.17, "space_group": {"r²SCAN+rVV10": "Cm, whose arrangement is itself polar", "PBEsol": "Cm, whose arrangement is itself polar", "LDA": "Cm, whose arrangement is itself polar"}, "a_b_c_A": {"r²SCAN+rVV10": [4.534, 4.534, 2.954], "PBEsol": [4.549, 4.549, 2.948], "LDA": [4.504, 4.504, 2.927]}, "angles_deg": {"r²SCAN+rVV10": [89.6, 89.6, 88.3], "PBEsol": [89.6, 89.6, 88.1], "LDA": [89.6, 89.6, 88.3]}, "volume_per_formula_unit_A3": {"r²SCAN+rVV10": 30.35, "PBEsol": 30.48, "LDA": 29.68}, "mean_polar_shift_of_Ti_along_a_b_c_A": {"r²SCAN+rVV10": [-0.038, -0.038, 0.042], "PBEsol": [-0.043, -0.043, 0.045], "LDA": [-0.033, -0.033, 0.041]}, "polarisation_of_the_ions'_shifts_by_formal_charges_uC_per_cm2": {"r²SCAN+rVV10": 12.4, "PBEsol": 13.7, "LDA": 11.5}, "what_explains_them_in_r²SCAN+rVV10": {"by_element": {"Al": {"mean_bond_A": 1.873, "shortest_bond_A": 1.781, "coordination": 5.4, "largest_shift_A": 0.29, "mean_PBEsol_born_charge_along_a_b_c_e": [3.45, 3.45, 3.51]}, "Ti": {"mean_bond_A": 1.927, "shortest_bond_A": 1.75, "coordination": 5.4, "largest_shift_A": 0.44, "mean_PBEsol_born_charge_along_a_b_c_e": [5.19, 5.19, 6.38]}, "O": {"largest_shift_A": 0.28, "mean_PBEsol_born_charge_along_a_b_c_e": [-2.54, -2.54, -3.02]}}, "framework's_bonds": {"ideal": 45, "lost": 0, "new": 0}, "cations_on_the_sites_beside_each_anion_vacancy": ["Al Ti Ti"], "valence_edge": {"over_the_mean_potential_at_the_oxygen_cores_eV": 122.69, "elements'_shares": {"O": 0.98}}, "conduction_edge": {"over_the_mean_potential_at_the_oxygen_cores_eV": 125.25, "elements'_shares": {"Ti": 0.89, "O": 0.09}}}, "changes": {"from": "rutile TiO₂, stress-free", "1000 over the mean static permittivity": {"r²SCAN+rVV10": 20.7, "PBEsol": 20.0, "LDA": 19.0, "methods_agree_on_the_sign": "yes"}, "the permittivity between fields of ±1 MV/cm along the most polarisable axis": {"r²SCAN+rVV10": -237.9, "PBEsol": -339.2, "LDA": -205.8, "methods_agree_on_the_sign": "yes"}, "the gap, in eV": {"r²SCAN+rVV10": 0.36, "PBEsol": 0.3, "LDA": 0.3, "HSE06": 0.4, "dielectric-dependent hybrid": 0.78, "methods_agree_on_the_sign": "yes"}}, "r²SCAN+rVV10_structure": {"cell_A": [[4.602, 4.602, 0.034], [4.466, -4.466, 0.0], [-4.556, -0.09, -5.925]], "fractional_positions": {"Al": "0.3691 0.8675 0.7351; 0.8748 0.3955 0.7910", "Ti": "0.1054 0.6315 0.2630; 0.3233 0.2530 0.5059; 0.5830 0.1016 0.2031; 0.9818 0.9975 0.9949; 0.7376 0.7520 0.5040; 0.4699 0.4954 0.9908", "O": "0.3696 0.1731 0.7386; 0.3696 0.5655 0.7386; 0.0563 0.7527 0.5054; 0.4505 0.7524 0.5049; 0.1340 0.3209 0.2607; 0.1340 0.9398 0.2607; 0.1909 0.4987 0.9975; 0.8811 0.0817 0.7556; 0.8811 0.6739 0.7556; 0.6064 0.2557 0.5114; 0.6283 0.4251 0.2525; 0.2930 0.9894 0.9789; 0.6850 0.9934 0.9868; 0.6283 0.8274 0.2525; 0.8019 0.5062 0.0124"}}, "run_times": ["a search with the learned potential PET-MAD, 6 runs (10 to 24 atoms): 32 to 185 s each on 16 vCPUs (AMD EPYC, Intel Xeon).", "a search with the learned potential PET-MAD, 4 runs (23 atoms): 110 to 278 s each on 32 vCPUs (AMD EPYC, Intel Xeon).", "PBEsol relaxation in VASP, 30 runs (10 to 24 atoms): 11 to 577 s each on 16 vCPUs (AMD EPYC, Intel Xeon).", "PBEsol forces on displaced atoms in VASP, 17 runs (23 to 24 atoms): 512 to 1,400 s each on 16 vCPUs (AMD EPYC, Intel Xeon).", "r²SCAN+rVV10 relaxation in VASP, 6 runs (10 to 24 atoms): 203 to 1,492 s each on 16 vCPUs (AMD EPYC, Intel Xeon).", "PBEsol permittivity and Born charges by perturbation theory in VASP, 4 runs (23 to 24 atoms): 671 to 1,410 s each on 16 vCPUs (AMD EPYC).", "r²SCAN+rVV10 forces on displaced atoms in VASP, 9 runs (23 to 24 atoms): 610 to 1,010 s each on 16 vCPUs (AMD EPYC, Intel Xeon).", "LDA relaxation in VASP, 6 runs (10 to 24 atoms): 18 to 877 s each on 16 vCPUs (AMD EPYC, Intel Xeon).", "LDA forces on displaced atoms in VASP, 5 runs (23 to 24 atoms): 125 to 824 s each on 16 vCPUs (AMD EPYC, Intel Xeon).", "r²SCAN+rVV10 relaxation under constant forces in VASP, 2 runs (23 atoms): 763 to 1,039 s each on 16 vCPUs (AMD EPYC, Intel Xeon).", "r²SCAN+rVV10 levels on a fine mesh in VASP (23 atoms): 463 s on 16 vCPUs (Intel Xeon).", "PBEsol relaxation under constant forces in VASP, 2 runs (23 atoms): 164 to 255 s each on 16 vCPUs (AMD EPYC).", "PBEsol levels on a fine mesh in VASP, 7 runs (10 to 24 atoms): 49 to 295 s each on 16 vCPUs (AMD EPYC, Intel Xeon).", "LDA permittivity and Born charges by perturbation theory in VASP (23 atoms): 662 s on 16 vCPUs (AMD EPYC).", "LDA relaxation under constant forces in VASP, 2 runs (23 atoms): 181 to 225 s each on 16 vCPUs (AMD EPYC).", "LDA levels on a fine mesh in VASP (23 atoms): 227 s on 16 vCPUs (AMD EPYC).", "HSE06 single point in VASP, 6 runs (10 to 24 atoms): 59 to 869 s each on 32 vCPUs (AMD EPYC, Intel Xeon).", "dielectric-dependent hybrid single point in VASP (23 atoms): 530 s on 32 vCPUs (Intel Xeon)."]}